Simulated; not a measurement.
{"formula": "Zr2Fe12P7", "space_group": "P-6", "property": "Bader charges", "method": {"name": "r²SCAN, with Bader's analysis of the density", "program": "our DFT code", "known_error": "In our tests on over 100 crystals, our DFT code's and VASP's mean charges of an element differed by 0.01 e in the median, and by about 0.3 e at most, in perchlorates, where our DFT code's match a calculation with all the electrons."}, "notes": ["Sites are numbered by element in the order of the structure's list, and are given only where an element's atoms differ by 0.05 e or more.", "A Bader charge is not an oxidation state: in a salt it's usually smaller, and in an alloy it also counts how the atoms share the space.", "Our own script averages the atoms' charges, and gives any maximum of the density on a bond between two like atoms of a non-metal or metalloid to those atoms.", "Electrons between the atoms, as in an electride, count as an atom's unless the density has a maximum there.", "The remaining notes are on the crystal's structure and ground state.", "r²SCAN puts the magnetic metals Cr, Fe and Co too low in energy beside many of their compounds, so one that has been made can seem unstable, most of all where that element is among its competing phases.", "r²SCAN can give a metal moments that are too large, or that the real one lacks, and can choose the wrong order."], "caution": "The crystal's structure or ground state is in some doubt; see the notes after the results.", "structure": {"cell": {"a": 8.845, "c": 3.637}, "sites": [["Zr", "1a", 0, 0, 0], ["Zr", "1d", "1/3", "2/3", 0.5], ["Fe", "3j", 0.0919, 0.3937, 0], ["Fe", "3j", 0.3859, 0.2105, 0], ["Fe", "3k", 0.052, 0.7687, 0.5], ["Fe", "3k", 0.5472, 0.1178, 0.5], ["P", "1e", "2/3", "1/3", 0], ["P", "3j", 0.0845, 0.6385, 0], ["P", "3k", 0.2574, 0.0431, 0.5]], "relaxed_in": "r²SCAN", "starting_structure": "a measured one from the Crystallography Open Database"}, "values": {"mean_charges_e": {"Zr": 1.75, "Fe": 0.25, "P": -0.93}, "charges_of_unlike_sites_e": {"Fe1": 0.17, "Fe2": 0.2, "Fe3": 0.06, "Fe4": 0.58, "P1": -0.85, "P2": -0.93, "P3": -0.96}, "mean_basin_volumes_Å3": {"Zr": 12.7, "Fe": 10.2, "P": 14.1}}, "ground_state": {"method": "r²SCAN", "program": "our DFT code", "energy_above_hull_meV_per_atom": 9, "magnetic_order": "antiferromagnetic", "kind_of_order_is_decided_in_this_method": false}, "notes_on_the_results": {"notes": ["The remaining notes are on the crystal's structure and ground state.", "The magnetic order is undecided, since the lowest states are too close to rank with confidence."]}, "run_times": {"this_property": ["Our DFT code, r²SCAN single point with Bader charges (42 atoms, 252 k-points, spin-polarised): 25 min on 16 vCPUs (AMD EPYC)."]}}